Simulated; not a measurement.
{"formula": "CaIn2Te4", "space_group": "Cccm", "property": "effective masses", "method": {"name": "r²SCAN+rVV10 without spin–orbit coupling or phonons, as the bare bands' conductivity masses, averaged over each edge's carriers at 300 K", "program": "The DFT code and BoltzTraP2 26.3.1", "known_error": "In our tests against HSE06 with spin–orbit coupling, r²SCAN's mean masses were 8% off for the electrons of 12 semiconductors and 13% off for the holes of nine, which were mostly too light."}, "notes": ["A carrier's mass is the harmonic mean over directions.", "The distance to the next band is the least at one k-point, among the states within 0.1 eV of the edge.", "Spin–orbit coupling on its heavy atoms can change the masses markedly.", "Coordinates of k are in the reciprocal axes of the conventional cell.", "The remaining notes are on the crystal's structure and ground state.", "Without spin–orbit coupling, a narrow gap in r²SCAN+rVV10 of a compound of Sb, Te, Hg or Tl can be too wide as well as too narrow."], "caution": "Some of these results are doubtful; see the notes after them.", "values": {"electron_mass_mₑ": 0.31, "electron_masses_by_direction_mₑ": {"along a": 0.21, "along c": 0.36, "along b": 0.49}, "electron_density_of_states_mass_mₑ": 0.4, "effective_density_of_conduction_states_at_300_K_per_cm3": 6.4e+18, "conduction_bottom_at": "zone-boundary point k = (0, 1, 0)", "distance_to_the_next_conduction_band_eV": 0.62, "hole_mass_mₑ": 0.55, "hole_masses_by_direction_mₑ": {"along b": 0.36, "along c": 0.67, "along a": 0.88}, "hole_density_of_states_mass_mₑ": 0.89, "effective_density_of_valence_states_at_300_K_per_cm3": 2.1e+19, "valence_top_at": "near k = (0, 0, 0.39)", "distance_to_the_next_valence_band_eV": 0.0}, "structure": {"cell": {"a": 7.168, "b": 11.482, "c": 11.538}, "sites": [["Ca", "4a", 0, 0, 0.25], ["In", "8l", 0.0032, 0.2699, 0], ["Te", "8k", 0.25, 0.25, 0.1885], ["Te", "8l", 0.2207, 0.9365, 0]], "relaxed_in": "r²SCAN+rVV10", "starting_structure": "a calculated one from the Alexandria database"}, "ground_state": {"method": "r²SCAN+rVV10", "program": "dft", "energy_above_hull_meV_per_atom": 33, "magnetic_order": "none"}, "notes_on_the_results": {"notes": ["HSE06 puts the conduction bottom near k = (0.54, 0, 0), so the electrons' masses may differ from these.", "The remaining notes are on the crystal's structure and ground state.", "Learned potentials relaxed some other structures of this formula and put them higher, and DFT didn't calculate them, so one may still be lower."]}, "run_times": {"this_property": ["r²SCAN+rVV10 single point with band energies, 6 runs (14 atoms, 24 k-points): from 13 s (bands at 26 k-points) to 79 s (bands at 320 k-points) on 16 vCPUs, summing to 3.6 min.", "r²SCAN+rVV10 single point with band energies (14 atoms, 24 k-points, bands at 1 k-point): 13 s on 4 vCPUs (AMD EPYC).", "BoltzTraP2, band interpolation and Boltzmann transport (14 atoms, 7 bands, 654 irreducible k-points): 13 s on 4 vCPUs (AMD EPYC).", "Together these used 60 vCPU-minutes."]}}